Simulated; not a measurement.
{"formula": "Te", "space_group": "R-3", "property": "point defect", "of": {"defect": "Te vacancy"}, "method": {"name": "HSE06 supercell at one k-point, with the atoms held where r²SCAN+rVV10 left them after a search in PBEsol, and corrected for its size", "program": "VASP 6.6.1, with our DFT code for the band gap and the permittivities, and pydefect 0.10.1 for the correction"}, "notes": ["Charges from +2 to −2 were calculated, in a supercell of 48 atoms whose images lie 12.2 Å apart. There, at one mean-value k-point, away from Γ, VASP relaxed 15 defect structures with PBEsol, and then, with r²SCAN+rVV10, the best at each charge that the defect held. A relaxation stops, often at its first step in the second functional, once it is predicted to gain under 4 meV more in the first or 8 meV in the second, and that gain is counted. One that runs out of steps may have up to 50 meV left. The size correction (after Kumagai and Oba) uses a static permittivity of 20 to 68 by axis.", "The remaining notes are on the crystal's structure and ground state.", "Without spin–orbit coupling, a narrow gap in r²SCAN+rVV10 of a compound of Sb, Te, Hg or Tl can be too wide as well as too narrow."], "caution": "Some of these results are doubtful; see the notes after them.", "structure": {"cell": {"a": 12.228, "c": 4.813}, "sites": [["Te", "18f", 0.0377, 0.2191, 0.1476]], "relaxed_in": "r²SCAN+rVV10", "starting_structure": "a calculated one from the Alexandria database"}, "values": {"host_band_gap_eV": 0.89, "stable_charges": null, "transition_levels": [{"charges": "0/-2", "above_valence_band_eV": null, "below_conduction_band_eV": null}]}, "ground_state": {"method": "r²SCAN+rVV10", "program": "our DFT code", "energy_above_hull_meV_per_atom": 27, "magnetic_order": "none"}, "notes_on_the_results": {"notes": ["VASP then ran HSE06 on two of the defect's structures and on the perfect cell, with the atoms held. Those are the states that were stable in r²SCAN or might become so, and the hybrid hasn't tested any other charge. The valence-band top is the perfect cell's highest level, moved by r²SCAN's step from its k-point to the true top, and the gap of 0.9 eV is HSE06's by our DFT code. These values leave out spin–orbit coupling, which narrows the ground state's gap by 0.02 eV.", "The study in r²SCAN has these doubts. A separate search, for the crystal's doping limits, found this defect lower, with a formation energy at the valence-band top of 2.45 eV at a charge of −4. So which charges are stable isn't settled, nor is any level or energy that this undercuts. The hybrid ran only on its structures, so a level beside a charge of −4 isn't settled here either.", "As the Fermi level rises through the gap, the defect's charge seems to go from 0 to −2. (0/−2) isn't settled: at a charge of −1, its hole might trap itself in so polar a crystal, and no distortion that would trap it was calculated. Whatever that state's energy, the charges 0 and −2 cross 0.37 eV above the valence-band top and 0.52 eV below the conduction-band bottom. The charge of 0 may not be stable at all, since the state at a charge of −1 may lie lower. No positive state was found to be stable in the gap.", "Counting from the valence-band top, the study from r²SCAN+rVV10's energies, in the same gap, has (0/−2) unsettled at 0.33 eV.", "At a charge of 0, its 5 nearest Te (at first 2.86 to 3.48 Å away) move by up to 0.5 Å outwards and 0.2 Å inwards. At a charge of −2, its 5 nearest Te (at first 2.86 to 3.48 Å away) move by up to 0.9 Å inwards.", "The remaining notes are on the crystal's structure and ground state.", "The crystal lies 27 meV per atom above another structure of this formula, a measured one (COD 9008580) in space group P3_221, whose strongest bonds, judged by their lengths, form chains."], "on_the_method": {"known_error": "This sort of defect wasn't checked systematically, but donors' levels deeper than 0.1 eV were 0.3 eV from measured ones on average, and anion vacancies' 0.5 eV."}}, "run_times": {"this_property": ["Our DFT code, r²SCAN single point, 2 runs (6 atoms): 6 s (54 k-points) and 9 s (200 k-points) on 4 vCPUs (AMD EPYC).", "Our DFT code, r²SCAN single point with band energies, 6 runs (6 atoms, 112 k-points): from 7 s (bands at 23 k-points) to 18 s (bands at 135 k-points) on 4 vCPUs (AMD EPYC), summing to 63 s.", "Our DFT code, HSE06 single point with band energies (6 atoms, 112 k-points, bands at 12 k-points): 2.9 min on 16 vCPUs (AMD EPYC).", "Our DFT code, r²SCAN single point with band energies (6 atoms, 112 k-points, bands at 4 k-points): 7 s on 4 vCPUs (AMD EPYC).", "Our DFT code, r²SCAN DFPT Γ-point phonons, permittivity and Born charges with their ground state (6 atoms, 200 k-points, 2,048-point k-mesh for the density and further k-points of its own for the field's response): 2.1 min on 16 vCPUs (AMD EPYC).", "pydefect, finite-size charge corrections, 14 runs: 1 to 2 s each on 4 vCPUs (Intel Xeon), summing to 27 s.", "Its runs, timed or not, include those on the perfect crystal, and the semilocal search for the defect's structures."]}}